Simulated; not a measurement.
{"material": "amorphous SiO₂/largely crystalline HfO₂ with an oxide layer of 50% Nb and 50% Sn", "family": "dipole layers between amorphous silica and largely crystalline hafnia", "design": {"dopant": "Sn", "codopant": "Nb", "share": 50}, "added_cations_1e14_per_cm2": {"Nb": 3.63, "Sn": 3.63}, "method": "Learned potentials made this structure. NEP89 quenched the two films, and PET-MAD relaxed them, and then, with every mass set to 25 u, melted the middle of the stack at 5000 K, held it at 3200 K for 4.5 ps, cooled it to 1400 K in 9 ps and then to 100 K, and relaxed it. r²SCAN at 500 eV (PAW, Γ point, dipole correction) then relaxed it for up to 12 steps, towards 0.12 eV/Å. Atoms tagged 0 stayed where the potentials put them, and those tagged 2 moved as one body. The undoped stacks' and crystalline oxides' values were calculated beforehand in the DFT code, with the same PAW files. A threshold shift is the vacuum step of a blank, which is the same stack with a layer of HfO₂, less this stack's.", "check_against_measurements": "This method missed its check: for six elements, differences between mean shifts were 0.32 V off, where 0.25 was allowed and predicting no change gives 0.44. That supports a large change's direction, and not its size. The other quantities are unchecked. No measured shift was compared for Nb. No measured shift was compared for Sn.", "limits": "There is no silicon channel, gate metal or fixed charge, and the layer was put at the interface by hand. The potentials have no explicit long-range electrostatics. PET-MAD's energies favour large dipoles more than r²SCAN's do, so it probably exaggerates differences between layers. The slab's free faces can set its gap. The melt's height is fixed by an assumed volume for each oxide, which the added thickness mostly repeats.", "note": "This is one small glass. Its step scatters from glass to glass by 0.6 to 1.2 V, depending on the layer, so only the mean of many is a prediction. A state's shares are as the DFT code divides it among the atoms, and another division would give other shares.", "zero_of_the_shifts": "The blank only adds HfO₂ to HfO₂, which should shift nothing, yet its vacuum step lies 0.26 ± 0.05 V from that of the stack with no layer, for an unknown cause. So the zero of these shifts is unsure by about that much, and those from the blank were mostly more negative than the measured ones. This layer's mean shift is negative from the blank and positive from the stack with no layer, so the calculation doesn't show which way it moves a threshold.", "threshold_shift_of_all_cells_V": {"mean": -0.095, "standard_error": 0.073, "cells": 119, "mean_from_the_stack_with_no_layer": 0.182}, "r2SCAN": {"vacuum_step_hafnia_less_silica_eV": -1.832, "slab_gap_eV": 3.319, "highest_filled_state_shares": {"Si": 0.02, "O": 0.95, "Hf": 0.03, "Sn": 0.01, "Nb": 0.0}, "lowest_empty_state_shares": {"Si": 0.01, "O": 0.42, "Hf": 0.04, "Sn": 0.1, "Nb": 0.42}, "threshold_shift_V": 1.21, "largest_force_left_eV_per_angstrom": 0.116, "dopants": {"Nb": {"effective_coordination_number": 4.54, "oxygen_bond_angstrom": 1.901, "share_of_its_oxygens_on_Si": 0.33, "share_of_its_oxygens_on_Hf": 0.2}, "Sn": {"effective_coordination_number": 5.41, "oxygen_bond_angstrom": 2.054, "share_of_its_oxygens_on_Si": 0.39, "share_of_its_oxygens_on_Hf": 0.44}}, "Si_O_Si_bridges": 42, "oxygens_on_one_Si": 14, "O_O_bonds": 0}, "structure_from_the_learned_potentials": {"cell_angstrom": [10.5, 10.5, 30.0], "elements": "Si O O Si Si O O O O Si O O O Si O Si O Si O O O O Si O Si Si Si Si O O Si O O O Si Si Si Si O O O O Si O O O Si O O O O O O O O Si O O O O O O O O O Si O Si O Si O Si O O O Hf O O Hf O Hf Hf Hf O O Hf Hf O Hf O O O Hf O Hf O O O O O Hf Hf O O Hf O Hf O O O O O O Hf Hf O O Hf O O O O O Hf O Hf O O O Hf O Hf O O O Hf Hf O O Hf O O O O O O O O O O O Sn O O O O O Nb O Sn O Sn Nb Sn O O Nb O O Nb", "tags": "01111010111010101101110001110011001101001000010100111111110111100010000121221121212121122221121111212221221111211112212212112222221221121211212111111111111111111111111111", "positions_angstrom": [[6.169, 8.598, 8.645], [0.107, 0.177, 11.835], [10.194, 3.254, 9.712], [9.034, 0.614, 11.764], [7.266, 5.394, 11.308], [3.147, 6.063, 6.886], [3.46, 5.245, 10.677], [7.966, 6.501, 6.142], [5.186, 8.155, 9.878], [6.486, 9.652, 12.953], [4.36, 7.348, 14.718], [3.481, 0.656, 8.305], [5.981, 4.462, 11.424], [1.668, 5.991, 7.576], [5.136, 9.184, 12.204], [1.436, 3.488, 6.276], [2.014, 9.723, 13.58], [0.687, 8.175, 17.219], [7.749, 8.847, 8.836], [0.267, 6.645, 16.694], [4.916, 1.235, 10.342], [1.821, 7.222, 14.223], [9.06, 3.06, 6.622], [9.16, 4.525, 7.266], [2.323, 1.757, 8.493], [10.28, 4.335, 10.894], [4.389, 4.819, 11.966], [2.25, 6.293, 10.564], [2.502, 4.258, 5.263], [5.231, 5.897, 5.486], [8.428, 7.542, 9.625], [8.732, 4.73, 11.093], [0.892, 1.212, 9.014], [1.892, 6.64, 9.055], [4.556, 7.899, 11.348], [1.45, 0.474, 12.728], [6.396, 6.218, 6.629], [1.054, 8.658, 14.353], [6.425, 4.864, 7.567], [9.197, 1.808, 7.656], [7.551, 6.058, 12.796], [5.918, 7.503, 7.485], [6.14, 3.351, 6.99], [2.119, 2.193, 6.94], [5.834, 2.175, 8.059], [2.861, 2.706, 9.7], [3.899, 4.96, 5.913], [2.911, 7.666, 11.234], [10.445, 3.09, 5.682], [4.702, 3.563, 6.24], [9.503, 8.569, 17.792], [2.618, 1.038, 11.782], [0.795, 5.616, 10.977], [0.312, 3.59, 12.256], [5.104, 6.597, 12.187], [3.642, 2.058, 11.006], [4.037, 3.184, 12.055], [8.868, 1.008, 10.186], [7.493, 2.953, 6.107], [3.46, 5.192, 13.353], [7.228, 6.553, 10.162], [9.304, 7.896, 10.927], [7.797, 6.244, 18.785], [9.209, 6.753, 8.473], [0.376, 6.528, 6.655], [5.028, 0.92, 8.724], [7.737, 10.141, 12.033], [9.854, 1.72, 9.138], [5.696, 10.062, 8.224], [9.309, 6.097, 7.025], [1.32, 4.409, 7.636], [3.11, 6.268, 14.495], [7.4, 10.089, 22.919], [7.221, 8.687, 19.03], [2.146, 2.354, 24.684], [5.65, 3.725, 23.209], [0.422, 5.77, 19.139], [10.167, 8.76, 13.529], [3.902, 6.309, 24.312], [0.455, 3.312, 19.099], [2.15, 3.724, 23.212], [3.929, 7.132, 17.116], [9.149, 8.975, 23.212], [7.35, 3.556, 19.236], [5.652, 5.164, 24.735], [3.866, 2.027, 20.638], [0.425, 7.196, 20.608], [7.398, 7.563, 22.728], [0.402, 6.31, 24.312], [0.397, 7.562, 22.727], [9.15, 7.605, 24.685], [5.653, 8.698, 21.066], [7.398, 2.079, 20.605], [5.652, 10.414, 24.735], [2.092, 4.622, 19.469], [6.918, 2.205, 16.204], [9.176, 3.422, 21.035], [5.703, 6.155, 20.581], [2.147, 7.604, 24.687], [5.576, 3.43, 21.07], [2.149, 8.974, 23.213], [7.402, 6.31, 24.311], [3.894, 7.562, 22.728], [2.1, 0.903, 20.903], [0.4, 1.061, 24.31], [0.4, 10.088, 22.921], [0.355, 1.975, 20.604], [8.892, 4.466, 17.146], [9.101, 0.913, 20.814], [7.958, 6.374, 15.662], [0.396, 2.312, 22.725], [5.659, 0.937, 20.792], [2.138, 3.436, 21.091], [9.178, 4.669, 19.308], [7.456, 7.302, 20.579], [9.15, 10.413, 24.735], [3.893, 2.312, 22.726], [5.535, 4.572, 19.296], [0.402, 4.839, 22.922], [2.15, 10.413, 24.736], [3.806, 0.614, 19.128], [5.647, 2.355, 24.681], [2.219, 6.124, 20.875], [3.952, 7.293, 20.621], [2.153, 5.162, 24.737], [3.9, 1.061, 24.31], [9.147, 2.355, 24.681], [3.9, 4.838, 22.922], [5.648, 7.605, 24.683], [9.15, 3.726, 23.209], [8.696, 3.779, 14.714], [7.401, 1.062, 24.308], [3.899, 10.088, 22.922], [9.221, 8.656, 20.864], [7.413, 0.688, 18.934], [5.649, 8.976, 23.211], [2.208, 9.918, 19.467], [7.395, 2.314, 22.725], [4.034, 8.558, 19.066], [5.588, 10.034, 19.319], [9.151, 5.164, 24.735], [9.132, 6.111, 20.885], [7.401, 4.841, 22.919], [3.047, 5.701, 16.025], [3.762, 5.95, 18.832], [2.213, 8.693, 21.085], [0.524, 9.077, 15.832], [5.848, 7.523, 16.708], [6.08, 4.716, 14.699], [5.917, 4.69, 17.333], [0.402, 0.373, 19.074], [9.02, 7.426, 12.834], [0.977, 8.285, 18.943], [2.384, 8.311, 17.084], [7.204, 8.343, 13.684], [6.048, 0.161, 14.146], [3.832, 3.423, 19.134], [9.967, 5.324, 15.617], [7.779, 9.592, 16.23], [9.057, 9.996, 19.276], [8.871, 1.78, 12.887], [7.738, 7.675, 17.247], [7.149, 4.075, 16.09], [6.208, 6.677, 14.337], [0.92, 1.489, 13.925], [5.304, 10.331, 17.207], [10.184, 2.89, 13.814], [0.658, 3.946, 15.22], [9.98, 6.036, 13.91], [6.52, 0.343, 15.992]]}, "structure_after_r2SCAN": {"cell_angstrom": [10.5, 10.5, 30.0], "elements": "Si O O Si Si O O O O Si O O O Si O Si O Si O O O O Si O Si Si Si Si O O Si O O O Si Si Si Si O O O O Si O O O Si O O O O O O O O Si O O O O O O O O O Si O Si O Si O Si O O O Hf O O Hf O Hf Hf Hf O O Hf Hf O Hf O O O Hf O Hf O O O O O Hf Hf O O Hf O Hf O O O O O O Hf Hf O O Hf O O O O O Hf O Hf O O O Hf O Hf O O O Hf Hf O O Hf O O O O O O O O O O O Sn O O O O O Nb O Sn O Sn Nb Sn O O Nb O O Nb", "tags": "01111010111010101101110001110011001101001000010100111111110111100010000121221121212121122221121111212221221111211112212212112222221221121211212111111111111111111111111111", "positions_angstrom": [[6.169, 8.598, 8.645], [0.138, 0.051, 11.822], [10.194, 3.269, 9.644], [9.089, 0.563, 11.765], [7.326, 5.359, 11.307], [3.147, 6.063, 6.886], [3.474, 5.228, 10.711], [7.966, 6.501, 6.142], [5.224, 8.139, 9.899], [6.558, 9.6, 12.956], [4.511, 7.239, 14.805], [3.481, 0.656, 8.305], [6.024, 4.449, 11.444], [1.668, 5.991, 7.576], [5.189, 9.155, 12.232], [1.436, 3.488, 6.276], [2.114, 9.609, 13.456], [0.928, 8.111, 17.187], [7.749, 8.847, 8.836], [0.459, 6.619, 16.608], [4.939, 1.224, 10.337], [1.974, 7.154, 14.245], [9.06, 3.06, 6.622], [9.16, 4.525, 7.266], [2.323, 1.757, 8.493], [10.326, 4.31, 10.854], [4.435, 4.786, 11.977], [2.277, 6.286, 10.56], [2.502, 4.258, 5.263], [5.231, 5.897, 5.486], [8.442, 7.548, 9.622], [8.776, 4.667, 11.108], [0.892, 1.212, 9.014], [1.892, 6.64, 9.055], [4.597, 7.876, 11.369], [1.51, 0.374, 12.659], [6.396, 6.218, 6.629], [1.209, 8.598, 14.344], [6.425, 4.864, 7.567], [9.197, 1.808, 7.656], [7.641, 6.031, 12.781], [5.918, 7.503, 7.485], [6.14, 3.351, 6.99], [2.119, 2.193, 6.94], [5.834, 2.175, 8.059], [2.88, 2.713, 9.686], [3.899, 4.96, 5.913], [2.952, 7.65, 11.233], [10.445, 3.09, 5.682], [4.702, 3.563, 6.24], [9.766, 8.542, 17.707], [2.64, 0.987, 11.704], [0.81, 5.615, 10.973], [0.438, 3.479, 12.132], [5.143, 6.58, 12.212], [3.659, 2.042, 10.982], [4.065, 3.151, 12.041], [8.902, 1.008, 10.21], [7.493, 2.953, 6.107], [3.6, 5.112, 13.422], [7.277, 6.529, 10.178], [9.338, 7.913, 10.916], [8.167, 6.146, 18.704], [9.209, 6.753, 8.473], [0.376, 6.528, 6.655], [5.028, 0.92, 8.724], [7.796, 10.091, 12.024], [9.854, 1.72, 9.138], [5.696, 10.062, 8.224], [9.309, 6.097, 7.025], [1.32, 4.409, 7.636], [3.239, 6.182, 14.559], [7.743, 9.889, 22.86], [7.532, 8.542, 18.99], [2.489, 2.153, 24.625], [5.993, 3.524, 23.15], [0.761, 5.608, 19.06], [10.239, 8.676, 13.668], [4.245, 6.108, 24.253], [0.785, 3.144, 19.022], [2.493, 3.523, 23.152], [4.189, 7.051, 17.118], [9.492, 8.775, 23.153], [7.682, 3.42, 19.181], [5.996, 4.963, 24.676], [4.184, 1.845, 20.578], [0.742, 6.998, 20.556], [7.741, 7.363, 22.668], [0.745, 6.11, 24.253], [0.74, 7.362, 22.668], [9.493, 7.404, 24.626], [5.978, 8.519, 21.015], [7.728, 1.93, 20.543], [5.994, 10.213, 24.675], [2.423, 4.453, 19.402], [7.255, 2.107, 16.181], [9.52, 3.245, 20.958], [6.048, 5.983, 20.523], [2.49, 7.403, 24.628], [5.916, 3.252, 21.012], [2.492, 8.774, 23.154], [7.744, 6.109, 24.252], [4.238, 7.362, 22.669], [2.417, 0.719, 20.842], [0.743, 0.86, 24.25], [0.743, 9.887, 22.862], [0.685, 1.81, 20.54], [9.177, 4.37, 17.047], [9.429, 0.737, 20.79], [8.179, 6.279, 15.592], [0.739, 2.111, 22.666], [5.99, 0.776, 20.739], [2.462, 3.251, 21.023], [9.512, 4.514, 19.205], [7.783, 7.133, 20.517], [9.493, 10.213, 24.676], [4.236, 2.111, 22.667], [5.845, 4.409, 19.246], [0.744, 4.639, 22.863], [2.494, 10.212, 24.677], [4.119, 0.428, 19.096], [5.99, 2.154, 24.621], [2.544, 5.936, 20.82], [4.28, 7.113, 20.57], [2.496, 4.961, 24.678], [4.243, 0.86, 24.251], [9.49, 2.154, 24.622], [4.243, 4.638, 22.862], [5.99, 7.404, 24.624], [9.493, 3.525, 23.15], [8.898, 3.764, 14.606], [7.744, 0.861, 24.249], [4.242, 9.887, 22.863], [9.536, 8.482, 20.825], [7.753, 0.542, 18.898], [5.992, 8.775, 23.152], [2.513, 9.733, 19.398], [7.738, 2.114, 22.666], [4.379, 8.374, 19.006], [5.914, 9.878, 19.28], [9.494, 4.963, 24.676], [9.454, 5.922, 20.812], [7.744, 4.64, 22.86], [3.178, 5.63, 16.092], [4.093, 5.79, 18.801], [2.561, 8.505, 21.017], [0.864, 9.091, 15.844], [6.116, 7.413, 16.685], [6.274, 4.634, 14.685], [6.222, 4.595, 17.305], [0.711, 0.224, 19.033], [9.123, 7.4, 12.81], [1.178, 8.147, 18.934], [2.636, 8.244, 17.154], [7.286, 8.287, 13.665], [6.182, 0.121, 14.159], [4.16, 3.246, 19.08], [10.19, 5.289, 15.501], [8.03, 9.465, 16.115], [9.376, 9.841, 19.258], [8.973, 1.713, 12.905], [8.024, 7.578, 17.177], [7.414, 3.981, 16.019], [6.347, 6.596, 14.331], [1.04, 1.387, 13.877], [5.616, 10.226, 17.192], [10.35, 2.823, 13.726], [0.858, 3.901, 15.087], [10.142, 5.978, 13.779], [6.797, 0.255, 15.958]]}, "run_times": ["melt and quench of 2 cells with the learned potential PET-MAD, 64 runs (170 atoms): 2,131 to 8,545 s each on 4 vCPUs (AMD EPYC, Intel Xeon).", "r²SCAN relaxation, 128 runs (170 atoms): 104 to 881 s each on 16 vCPUs (AMD EPYC, Intel Xeon).", "HSE06 single point, 3 runs (170 atoms): 659 to 1,040 s each on 16 vCPUs (AMD EPYC, Intel Xeon)."]}